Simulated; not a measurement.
{"formula": "MgHg2Te3", "space_group": "Cc", "property": "second-order optical susceptibility", "method": {"name": "r²SCAN perturbation theory to third order, for the electrons at low frequency with the ions held, on the structure from r²SCAN+rVV10", "program": "The DFT code, with our own scripts for the figures over directions", "known_error": "The error of these figures isn't known, since our tests against measurement counted no such run."}, "notes": ["The response has local fields but no excitons, and keeps r²SCAN's own gap, which is about 0.7 eV on its k-mesh, though a mesh can miss the band edges.", "If spin–orbit coupling, which this response leaves out, makes the real gap narrower than r²SCAN's is without it, the electrons' response is probably larger, and if it closes or inverts the gap these values don't hold.", "The remaining notes are on the crystal's structure and ground state.", "The ground state's two gaps alone don't show whether spin–orbit coupling has inverted the bands.", "Without spin–orbit coupling, a narrow gap in r²SCAN+rVV10 of a compound of Sb, Te, Hg or Tl can be too wide as well as too narrow.", "With spin–orbit coupling a gap in r²SCAN+rVV10 is usually too narrow, unless the bands are inverted, so it needn't be nearer the real one than the gap without."], "caution": "Some of these results are doubtful; see the notes after them.", "values": {"powder_d_pm_per_V": null, "largest_d_with_pump_and_harmonic_polarised_alike_pm_per_V": null}, "structure": {"cell": {"a": 7.952, "b": 13.764, "c": 7.976, "beta": 109.63}, "sites": [["Mg", "4a", 0, 0.0832, 0], ["Hg", "4a", 0.0017, 0.4171, 1.0021], ["Hg", "4a", 0.0029, 0.2491, 0.504], ["Te", "4a", 0.3723, 0.0841, 0.1258], ["Te", "4a", 0.3799, 0.252, 0.6274], ["Te", "4a", 0.3798, 0.4196, 0.1303]], "relaxed_in": "r²SCAN+rVV10", "starting_structure": "a calculated one from the Open Quantum Materials Database"}, "ground_state": {"method": "r²SCAN+rVV10", "program": "dft", "energy_above_hull_meV_per_atom": 13, "magnetic_order": "none"}, "notes_on_the_results": {"notes": ["This run failed a check, so its figures are only in these notes, as calculated, and aren't given as values. In r²SCAN+rVV10 the least direct gap is only 0.67 eV, under our limit of 0.7 eV, below which a response of third order depends strongly on the gap, and may not be converged.", "d = χ⁽²⁾/2 in pm/V, with x along a, y along b and z normal to both: d₃₃ = −215, d₁₂ = −144, d₁₁ = +142, d₃₂ = +105, d₃₁ = +100, d₁₃ = +4.30, and symmetry gives the rest.", "Kurtz and Perry's root mean square over orientations, as for a powder, is 151 pm/V. With the pump and its harmonic polarised alike, d reaches 215 pm/V, at θ = 1° from z and φ = 180° from x.", "The electrons' refractive index at low frequency is 3.028 for light polarised along b; 3.037 at θ = 75° from z and φ = 0° from x; 3.069 at θ = 15° from z and φ = 180° from x (x lies along a, and z is normal to a and b). Miller's ratio, the powder's d over the cube of the mean susceptibility of 8.27, is 0.267 pm/V. The run bounds its own numerical error at 0.40 pm/V in an entry of d."]}, "run_times": {"this_property": ["r²SCAN DFPT Raman tensors and χ⁽²⁾ with their ground state (12 atoms, 3×3×3 k-mesh, 180-point k-mesh for the density and further k-points of its own for the field's response): 50 min on 16 vCPUs (AMD EPYC)."]}}